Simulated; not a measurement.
{"property": "how strain changes a hop's barrier", "host": "WC-type TaN", "formula": "TaN", "defect": "an interstitial He", "symbol": "He_i", "method": "Plane-wave PAW DFT, in a supercell of 96 sites with 5×5×4 k-points, Methfessel–Paxton smearing of 0.2 eV and the defect's own symmetry, at 0 K and without vibrations, dispersion or spin–orbit coupling. The starts are the lowest form and the highest saddle of the lowest path for long-range travel that a search with elastic bands had found in r²SCAN, without strain and with an older build. PBEsol relaxed the atoms to 0.005 eV/Å without strain, and to 0.01 at each strain of the series. The saddle, to twice those forces, came from a minimum-mode search on 2×2×2 k-points that tested its curvature and order once but not its ends, and was mostly followed by relaxations across that mode and our own Newton steps along it. r²SCAN and RPBE each moved the atoms again, without strain. Each method has its own lattice and elastic constants, and its cutoff's middle is 510 eV in PBEsol, 570 eV in r²SCAN and 510 eV in RPBE. Each relaxed cell was searched for lower electronic states of that symmetry. A strained one starts from the unstrained structure and magnetic order, so another form may come lower under strain. Dipoles come from the stress less the perfect supercell's, averaged over the defect's own symmetry.", "known_error": "This kind missed its check against measurements. The main methods missed five measured migration volumes, all small and four of them in metals, by 93% of their mean size on average, and one in its sign. PBEsol came within 15% on average of ten activation volumes of diffusion in Cu, Ag, Au and Al, but those are mostly the vacancy's formation. Five interstitials' anisotropies at rest in bcc metals came within 4% on average, though four were measured only as one range. No compound or saddle's anisotropy was checked. The k-mesh suits the barrier and the migration volume, in which its error mostly cancels, but is coarse for each state's own relaxation volume and dipole. ", "definitions": "Strain and stress are positive in tension. The conventional cell's a lies along x and its b in the plane of x and y, and tensors are listed as xx, yy, zz, yz, xz and xy. The elastic dipole is minus the formation energy's slope in the strain, with the atoms' chemical potentials fixed. The relaxation volume is that energy's slope in the pressure, where 1 Å³ is 6.24 meV/GPa. It's the crystal's change of volume at a fixed number of sites. An atom's listed neighbours are only its nearest, and may leave out bonds that are over about a tenth longer. The barrier is the saddle's energy over the lowest form's, which needn't lie beside it, and leaves out the defect's formation. The migration dipole is the saddle's less the mean over the lowest form's orientations, and a positive migration volume means that pressure raises the barrier. Under biaxial strain the crystal is a film on the named plane with a free face, and under uniaxial stress a bar along the named direction with free sides, both by linear elasticity.", "notes": ["In this host the slopes under biaxial strain or uniaxial stress may depend on the k-mesh. In three of eight repeats on a finer k-mesh in non-cubic metals, a single defect's slope under biaxial strain or uniaxial stress moved by 12 to 17%, while its volume held.", "Without strain, one such path runs only along one line, or any equivalent one, and the search found none as low that spreads further.", "In r²SCAN the program doubted the state or energy of the lowest form (carriers_across_gap)."], "host_crystal": {"space_group": "P-6m2", "a_b_c_Å": {"PBEsol": [2.924, 2.924, 2.871], "r²SCAN": [2.936, 2.936, 2.885], "RPBE": [2.964, 2.964, 2.913]}, "volume_per_atom_Å3": {"PBEsol": 10.63, "r²SCAN": 10.77, "RPBE": 11.08}, "bulk_modulus_GPa": {"PBEsol": 359, "r²SCAN": 356, "RPBE": 319}, "elastic_constants_in_PBEsol_GPa": {"C11": 666, "C12": 216, "C13": 156, "C33": 852, "C44": 254, "C66": 225}}, "lowest_form": {"structure_in_PBEsol": {"point_group_within_0.04_Å": "-6m2", "in_words": "One He lies between the sites, with 3 N at 1.83 Å and 6 Ta at 2.24 Å.", "nearest_atoms_Å": ["He 0.00 0.00 0.00", "N 1.58 0.91 0.00", "N 0.00 -1.83 0.00", "N -1.58 0.91 0.00", "Ta 1.48 -0.85 1.45", "Ta 0.00 1.71 -1.45", "Ta -1.48 -0.85 -1.45", "Ta 0.00 1.71 1.45", "Ta -1.48 -0.85 1.45", "Ta 1.48 -0.85 -1.45"]}, "Bader_charges_and_volumes_in_PBEsol": "He -0.17 e and 3.0 Å³; the perfect host's N -1.57 e and 9.6 Å³; the perfect host's Ta +1.57 e and 11.6 Å³", "elastic_dipole_eV": {"PBEsol": [11.9, 11.9, 5.8, 0.0, 0.0, 0.0], "r²SCAN": [12.1, 12.1, 5.8, 0.0, 0.0, 0.0], "RPBE": [11.6, 11.6, 6.0, 0.0, 0.0, 0.0]}, "relaxation_volume_Å3": {"PBEsol": 4.5, "r²SCAN": 4.6, "RPBE": 5.0}}, "saddle": {"structure_in_PBEsol": {"point_group_within_0.04_Å": "3m", "in_words": "One He lies between the sites, with 3 Ta at 1.90 Å and 3 N at 1.96 Å.", "nearest_atoms_Å": ["He 0.00 0.00 0.00", "Ta 0.00 1.81 -0.59", "Ta -1.57 -0.90 -0.59", "Ta 1.57 -0.90 -0.59", "N 1.51 0.87 0.89", "N 0.00 -1.75 0.89", "N -1.51 0.87 0.89"]}, "change_in_the_cell's_moment_μB": {"PBEsol": 0.0, "r²SCAN": 0.5, "RPBE": 0.0}, "guest's_moment_μB": {"PBEsol": 0.0, "r²SCAN": 0.0, "RPBE": 0.0}, "Bader_charges_and_volumes_in_PBEsol": "He -0.11 e and 3.1 Å³", "elastic_dipole_eV": {"PBEsol": [13.2, 13.2, 1.8, 0.0, 0.0, 0.0], "r²SCAN": [13.8, 13.8, 2.9, 0.0, 0.0, 0.0], "RPBE": [14.0, 14.0, 2.3, 0.0, 0.0, 0.0]}, "relaxation_volume_Å3": {"PBEsol": 4.4, "r²SCAN": 4.8, "RPBE": 5.3}}, "hop": {"largest_moves_between_its_ends": "He by (0.0, 0.0, -1.4) Å", "barrier_eV": {"PBEsol": 1.07, "r²SCAN": 1.1, "RPBE": 1.17}, "migration_dipole_eV": {"PBEsol": [1.3, 1.3, -4.1, 0.0, 0.0, 0.0], "r²SCAN": [1.7, 1.7, -3.0, 0.0, 0.0, 0.0], "RPBE": [2.3, 2.3, -3.6, 0.0, 0.0, 0.0]}, "migration_volume_Å3": {"PBEsol": -0.1, "r²SCAN": 0.2, "RPBE": 0.3}, "slopes_of_the_barrier": {"meV_per_%_of_biaxial_strain": {"(0 0 1)": {"PBEsol": -41, "r²SCAN": -45, "RPBE": -59}}, "meV_per_%_of_strain_under_uniaxial_stress": {"[1 0 0]": {"PBEsol": -14, "r²SCAN": -16, "RPBE": -21}}}, "classical_rates_with_an_assumed_prefactor_of_1e13_per_s": {"at_400_°C": {"log10_of_hops_per_s": {"PBEsol": 5.0, "r²SCAN": 4.7, "RPBE": 4.3}, "factor_at_1_GPa_of_pressure": {"PBEsol": 1.0, "r²SCAN": 0.98, "RPBE": 0.97}, "range_of_the_methods_in_decades": 0.8}}}, "agreement_of_the_methods": "Each of the defect's volumes and slopes has 3 methods. Of the 4 that aren't close to zero, they agree on every sign, and their range is a median 23% of the largest size. With PBEsol on 6×6×6 k-points, the migration volume is -0.1 Å³ against -0.1, which differs by 0% of the host's volume per atom. Its dipole's components change by up to 0.3 eV and its principal values by 0.3, of at most 4.1. The barrier there is 1.06 eV against 1.07, a change of 0.1%.", "series_in_PBEsol": {"hydrostatic_pressure": {"volume_change_%": [-1.5, 0.0, 1.5], "pressure_GPa": [5.57, 0.0, -5.19], "lowest_form": {"mean_distance_from_He_to_its_3_nearest_N_Å": [1.816, 1.826, 1.836]}, "saddle": {"mean_distance_from_He_to_its_3_nearest_Ta_Å": [1.89, 1.902, 1.914]}, "barrier_eV": [1.06, 1.065, 1.068]}, "biaxial_strain_on_(0 0 1)": {"strain_%": [-2.0, -1.0, 0.0, 1.0, 2.0], "stress_GPa": [-17.87, -8.59, 0.0, 7.93, 15.24], "volume_change_per_unit_strain": 1.63, "lowest_form": {"mean_distance_from_He_to_its_3_nearest_N_Å": [1.794, 1.81, 1.826, 1.842, 1.858]}, "saddle": {"mean_distance_from_He_to_its_3_nearest_Ta_Å": [1.851, 1.877, 1.902, 1.926, 1.949]}, "barrier_eV": [1.143, 1.105, 1.065, 1.022, 0.972]}, "uniaxial_stress_along_[1 0 0]": {"strain_%": [-1.0, 0.0, 1.0], "stress_GPa": [-6.01, 0.0, 5.63], "volume_change_per_unit_strain": 0.58, "lowest_form": {"mean_distance_from_He_to_its_3_nearest_N_Å": [1.82, 1.826, 1.832]}, "saddle": {"mean_distance_from_He_to_its_3_nearest_Ta_Å": [1.892, 1.902, 1.91]}, "barrier_eV": [1.09, 1.065, 1.061]}}, "run_times": ["PBEsol relaxation and search for lower states of the perfect supercell, in the DFT code, 2 runs (96 atoms): 102 to 405 s each on 32 vCPUs (AMD EPYC, Intel Xeon).", "PBEsol relaxation and search for lower states, in the DFT code, 2 runs (97 atoms): 382 to 574 s each on 32 vCPUs (AMD EPYC 9755, Intel Xeon).", "PBEsol relaxations and searches for lower states under strain of the perfect supercell, in the DFT code, 3 runs (96 atoms): 244 to 500 s each on 32 vCPUs (AMD EPYC).", "PBEsol relaxations and searches for lower states under strain, in the DFT code, 3 runs (97 atoms): 427 to 1,515 s each on 32 vCPUs (AMD EPYC).", "PBEsol saddle search, in the DFT code (97 atoms): 1,110 s on 32 vCPUs (Intel Xeon).", "PBEsol saddle search and search for lower states, in the DFT code, 2 runs (97 atoms): 869 to 3,416 s each on 32 vCPUs (AMD EPYC).", "PBEsol saddle searches and searches for lower states under strain, in the DFT code, 3 runs (97 atoms): 626 to 2,446 s each on 32 vCPUs (AMD EPYC).", "PBEsol saddle searches and searches for lower states under strain, in the DFT code, in which at least one calculation stopped for want of memory (97 atoms): 836 s on 32 vCPUs (AMD EPYC).", "r²SCAN relaxation and search for lower states of the perfect supercell, in the DFT code (96 atoms): 177 s on 32 vCPUs (AMD EPYC).", "r²SCAN relaxation and search for lower states, in the DFT code (97 atoms): 725 s on 32 vCPUs (AMD EPYC 9755).", "r²SCAN saddle search and search for lower states, in the DFT code, in which at least one calculation stopped for want of memory (97 atoms): 4,180 s on 32 vCPUs (Intel Xeon).", "r²SCAN saddle search and search for lower states, in the DFT code (97 atoms): 14,438 s on 32 vCPUs (AMD EPYC).", "RPBE relaxation and search for lower states of the perfect supercell, in the DFT code (96 atoms): 99 s on 32 vCPUs (AMD EPYC).", "RPBE relaxation and search for lower states, in the DFT code (97 atoms): 426 s on 32 vCPUs (AMD EPYC 9755).", "RPBE saddle search and search for lower states, in the DFT code (97 atoms): 729 s on 32 vCPUs (AMD EPYC 9755)."]}